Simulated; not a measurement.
{"formula": "C12H16CaCl2N4O4", "space_group": "C2/c", "property": "spin–orbit splittings at the band edges", "method": {"name": "r²SCAN with spin–orbit coupling", "program": "dft", "known_error": "In our tests on 11 semiconductors with no atom heavier than tellurium, r²SCAN's split-off energies were typically 5% under the measured ones (in Carrier and Wei, arXiv:cond-mat/0403409), while its gaps are usually too narrow, and its spin splittings have had only one test against measurement (Sakano et al., arXiv:1205.3005)."}, "notes": ["The bands, and so the gap, were made self-consistent with spin–orbit coupling, with no atom moved.", "The crystal has an inversion, which with time reversal keeps every level twofold, so no band's spins are split.", "Coordinates of k are in the reciprocal axes of the conventional cell.", "The remaining notes are on the crystal's structure and ground state.", "In a crystal of molecules, the gap in r²SCAN+rVV10 was typically 35 to 45% narrower than by G₀W₀ in our tests."], "structure": {"cell": {"a": 21.438, "b": 6.715, "c": 12.701, "beta": 118.21}, "sites": [["Ca", "4e", 0, 0.0509, 0.25], ["C", "8f", 0.1425, 0.4299, 0.9427], ["C", "8f", 0.1567, 0.3954, 0.0598], ["C", "8f", 0.1707, 0.0638, 0.4919], ["C", "8f", 0.1974, 0.4865, 0.9206], ["C", "8f", 0.2265, 0.0272, 0.8685], ["C", "8f", 0.2351, 0.0082, 0.4827], ["O", "8f", 0.0259, 0.2965, 0.144], ["O", "8f", 0.1121, 0.0648, 0.4001], ["N", "8f", 0.1773, 0.1113, 0.5978], ["N", "8f", 0.2212, 0.4167, 0.1535], ["H", "8f", 0.0049, 0.2709, 0.0581], ["H", "8f", 0.0303, 0.4413, 0.151], ["H", "8f", 0.0895, 0.4083, 0.8704], ["H", "8f", 0.1151, 0.3474, 0.0796], ["H", "8f", 0.1327, 0.1503, 0.6022], ["H", "8f", 0.1743, 0.0098, 0.7926], ["H", "8f", 0.1873, 0.4893, 0.3293], ["H", "8f", 0.2242, 0.1102, 0.6757], ["Cl", "8f", 0.0383, 0.2367, 0.6342]], "relaxed_in": "r²SCAN+rVV10", "starting_structure": "a measured one from the Crystallography Open Database"}, "values": {"r²SCAN_gap_without_the_coupling_eV": 3.92, "r²SCAN_gap_with_the_coupling_eV": 3.92, "valence_top_at": "near k = (0.83, 0, −0.5)", "conduction_bottom_at": "near k = (0, 0.25, 0)", "valence_spin_splitting_meV": 0, "valence_spin_splitting_coefficient_α_eV_Å": 0, "conduction_spin_splitting_meV": 0, "conduction_spin_splitting_coefficient_α_eV_Å": 0}, "ground_state": {"method": "r²SCAN+rVV10", "program": "dft", "energy_above_hull_meV_per_atom": 157, "magnetic_order": "none"}, "notes_on_the_results": {"notes": ["Without the coupling, neither edge is a threefold level that lies clear of the other bands, so no split-off energy is given."]}, "run_times": {"this_property": ["r²SCAN single point, 2 runs (78 atoms): 18 s (16 k-points) and 43 s (54 k-points) on 16 vCPUs (Intel Xeon).", "r²SCAN single point with band energies, 2 runs (78 atoms, 16 k-points): 35 s (bands at 32 k-points) and 79 s (bands at 52 k-points) on 16 vCPUs (Intel Xeon).", "r²SCAN+SOC single point with band energies (78 atoms, 16 k-points, with a search for the band edges over many further k-points): 50 s on 16 vCPUs (Intel Xeon).", "Together these used 60 vCPU-minutes."]}}